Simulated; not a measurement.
{"formula": "La7ScAl8O24", "space_group": "Pm-3m", "property": "large polarons", "method": {"name": "r²SCAN, by Fröhlich's model and Feynman's solution of it, from the band masses, the Born charges and the vibrations at Γ", "program": "dft", "known_error": "In our tests on six simple semiconductors and halides, the electrons' coupling lay within 20% of the value that follows from measurements in five (listed by Devreese, arXiv:cond-mat/0004497) and was half of it in CuCl (whose measured phonon we took from memory), and holes, edges of d or f bands and compounds of Pb, Bi or Po weren't tested."}, "notes": ["But for a few atoms, the crystal's cell is nearly 8 copies of a smaller one. The smaller cell's bands and phonon branches are folded into this one's zone, so a gap may be direct, or a state or mode lie at Γ, only by that folding.", "The remaining notes are on the crystal's structure and ground state.", "The gap in r²SCAN is typically 20 to 30% too narrow, by our tests."], "caution": "Some of these results are doubtful; see the notes after them.", "structure": {"cell": {"a": 7.533}, "sites": [["La", "1a", 0, 0, 0], ["La", "3c", 0, 0.5, 0.5], ["La", "3d", 0.5, 0, 0], ["Sc", "1b", 0.5, 0.5, 0.5], ["Al", "8g", 0.2524, 0.2524, 0.2524], ["O", "12i", 0, 0.2511, 0.2511], ["O", "12j", 0.5, 0.2544, 0.2544]], "relaxed_in": "r²SCAN", "starting_structure": "a calculated one from the Materials Project"}, "values": {"electron_frohlich_coupling": null, "electron_polaron_binding_meV": null, "electron_polaron_mass_m_e": null, "hole_frohlich_coupling": null, "hole_polaron_binding_meV": null, "hole_polaron_mass_m_e": null, "mean_longitudinal_polar_phonon_meV": null}, "ground_state": {"method": "r²SCAN", "program": "dft", "energy_above_hull_meV_per_atom": 65, "magnetic_order": "none"}, "notes_on_the_results": {"notes": ["A vibration at Γ is imaginary, at 188i cm⁻¹, so the crystal would distort. That vibration's kinetic energy is 75% Sc and 19% O. The model can't be solved with that vibration. ε∞, which doesn't depend on the vibrations, is 4.61."]}, "run_times": {"this_property": ["r²SCAN DFPT Γ-point phonons, permittivity and Born charges with their ground state (40 atoms, 3×3×3 k-mesh, further k-points of its own for the field's response): 69 s on 16 vCPUs (Intel Xeon).", "r²SCAN single point with band energies (40 atoms, 3×3×3 k-mesh, bands at 49 k-points): 21 s on 16 vCPUs (Intel Xeon).", "r²SCAN single point with band energies (40 atoms, 3×3×3 k-mesh, bands at 2 k-points): 16 s on 4 vCPUs (Intel Xeon).", "Together these used 25 vCPU-minutes."]}}